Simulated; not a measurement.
{"formula": "Ti2S", "space_group": "Pnnm", "property": "relaxed structure and formation energy", "method": {"name": "r²SCAN", "program": "dft", "known_error": "On compounds other than oxides and halides in our tests, it missed measured formation enthalpies by 0.06 eV per atom and volumes by 1.6% on average. Its competing phases and elements may have used any of our builds. Put on one zero, their energies agreed within 0.13 meV per atom in nine of ten, but about one magnetic run in fifty ended in another state."}, "notes": ["A learned potential took the relaxation's first steps, and DFT finished it. No distortion of lower symmetry was looked for, except any that an order of spins or orbitals brings, so the crystal may be unstable against one.", "The hull is built from a list of measured and predicted phases of these elements, in the same method. Most of those were relaxed by a learned potential and then loosely by DFT, which in a few left the potential's cell as it was.", "In our tests the cohesive energies of 22 transition metals missed by 0.4 eV per atom on average, and a compound carries its elements' errors in proportion.", "The states at the Fermi level are averaged over about 0.1 eV.", "A label such as Ti1 counts that element's sites, in the structure's order.", "The formation energy is relative to ω-Ti (lower in r²SCAN than its usual form) and orthorhombic S₈."], "caution": "Some of these results are doubtful; see the notes after them.", "values": {"formation_energy_eV_per_atom": -1.21, "energy_above_hull_meV_per_atom": 0, "cohesive_energy_eV_per_atom": 5.32, "band_gap_eV": 0.0, "states_at_fermi_level_per_eV_per_atom": 0.62, "unenhanced_sommerfeld_coefficient_mJ_per_K2_per_mol_of_atoms": 1.45, "density_g_per_cm3": 4.84, "volume_Å3_per_atom": 14.6, "magnetic_order": "none", "dimensions_of_bonding": 3, "is_polar": false, "nearest_neighbours_Å": {"Ti–S": 2.43}, "neighbours": {"Ti1": "3 S (1 at 2.50, 1 at 2.56 and 1 at 2.60 Å) and 11 Ti at 2.81 to 3.31 Å", "Ti2": "3 S (2 at 2.43 and 1 at 2.50 Å) and 11 Ti at 2.77 to 3.31 Å", "Ti3": "5 S (1 at 2.44, 2 at 2.47 and 2 at 2.48 Å) and 10 Ti at 2.81 to 3.31 Å", "Ti4": "4 S (2 at 2.48 and 2 at 2.53 Å) and 11 Ti at 2.83 to 3.39 Å", "Ti5": "4 S (1 at 2.43, 2 at 2.52 and 1 at 2.74 Å) and 11 Ti at 2.77 to 3.46 Å", "Ti6": "5 S (2 at 2.47, 2 at 2.49 and 1 at 2.80 Å) and 11 Ti at 2.83 to 3.39 Å", "S1": "8 Ti at 2.47 to 2.60 Å", "S2": "7 Ti at 2.43 to 2.50 Å", "S3": "9 Ti at 2.43 to 2.80 Å"}, "lowest_mixture_of_other_formulas": [{"formula": "Ti3S", "space_group": "Cmcm", "share_of_atoms": 0.667, "formation_energy_eV_per_atom": -0.92, "structure_is_from": "Alexandria"}, {"formula": "TiS", "space_group": "P-6m2", "share_of_atoms": 0.333, "formation_energy_eV_per_atom": -1.651, "structure_is_from": "the Materials Project"}], "energy_above_that_mixture_meV_per_atom": -46}, "measured": ["Measured at an unlisted temperature: a = 11.350 Å, b = 14.060 Å and c = 3.320 Å (Owens et al., Acta Crystallographica 23, 77, 1967; COD 2310457). The relaxed volume is 0.8% smaller. In the measured cell, the relaxed fractional coordinates put every atom within 0.04 Å of its measured place.", "Measured: band gap 0 eV (metallic, no gap).", "Measured: density 4.6 g/cm³.", "Measured: density 4.8 g/cm³.", "Measured: volume 14.72 Å³/atom (diffraction)."], "structure": {"cell": {"a": 11.334, "b": 13.992, "c": 3.315}, "sites": [["Ti", "4g", 0.0301, 0.1105, 0], ["Ti", "4g", 0.0893, 0.5793, 0], ["Ti", "4g", 0.3103, 0.7086, 0], ["Ti", "4g", 0.3473, 0.48, 0], ["Ti", "4g", 0.3813, 0.9224, 0], ["Ti", "4g", 0.4113, 0.2433, 0], ["S", "4g", 0.0663, 0.2939, 0], ["S", "4g", 0.1857, 0.8509, 0], ["S", "4g", 0.2541, 0.0889, 0]], "relaxed_in": "r²SCAN", "before_relaxation": {"source": "a measured one from the Crystallography Open Database", "space_group": "Pnnm", "cell": {"a": 11.35, "b": 14.06, "c": 3.32}, "sites": [["Ti", "4g", 0.0304, 0.1096, 0], ["Ti", "4g", 0.0881, 0.5797, 0], ["Ti", "4g", 0.3073, 0.7078, 0], ["Ti", "4g", 0.3457, 0.4794, 0], ["Ti", "4g", 0.3797, 0.9221, 0], ["Ti", "4g", 0.4133, 0.2447, 0], ["S", "4g", 0.068, 0.2932, 0], ["S", "4g", 0.1841, 0.8498, 0], ["S", "4g", 0.2549, 0.0876, 0]]}}, "notes_on_the_results": {"notes": ["Through its 3 to 5 S, each Ti shares a face with 0 to 1 Ti, edges with 3 to 11 Ti, and corners with 12 to 19 Ti (Ti–S–Ti 64 to 145°).", "Learned potentials relaxed some other structures of this formula and put them higher, and DFT didn't calculate them, so one may still be lower. The nearest are in space groups Pnma and P6_3/mmc, and are estimated to lie about 15 and 85 meV per atom higher.", "The relaxed crystal is itself among the listed phases, one from the Materials Project, and the Materials Project or the COD lists a sample in its space group.", "No lower state came from starting with parallel or opposed spins."]}, "run_times": {"relaxation_and_ground_state": ["The learned potential PET-MAD, first guess at the structure, which DFT may not use (36 atoms): 10 s on 4 vCPUs (AMD EPYC).", "r²SCAN single point (36 atoms, 16 k-points, spin-polarised): 71 s on 4 vCPUs (AMD EPYC).", "r²SCAN single point, 16 runs: from 12 s (36 atoms, 72 k-points, light settings) to 2.9 min (72 atoms, 40 k-points, spin-polarised, light settings) on 16 vCPUs, summing to 9.8 min.", "r²SCAN relaxation (36 atoms, 84 k-points, 5 steps): 34 s on 16 vCPUs (AMD EPYC).", "r²SCAN single point with band energies (36 atoms, 108 k-points, bands at 100 k-points): 50 s on 16 vCPUs (AMD EPYC).", "Together these used 3.1 vCPU-hours."]}}